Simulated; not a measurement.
{"formula": "Na2IrF6", "space_group": "P4_2/mnm", "property": "magnetic ground state among collinear orders", "method": {"name": "r²SCAN", "program": "The DFT code, and the DFT code for spin–orbit coupling, in r²SCAN's locally collinear form", "known_error": "On insulators without a U in our tests, it told rightly whether a magnet has a net moment or is an antiferromagnet in 124 of 135, missed measured ordered moments by 0.4 μB on average, and gave an order to 9 of 22 that really have none. Its competing phases and elements may have used any of our builds. Put on one zero, their energies agreed within 0.13 meV per atom in nine of ten, but about one magnetic run in fifty ended in another state."}, "notes": ["The moments are spins alone, and a site's is that within a sphere whose radius is about 0.4 of its atom's shortest bond. That holds only a third to three quarters of a 4d or 5d ion's spin.", "A label such as F1 counts that element's sites, in the structure's order.", "The values with spin–orbit coupling rest on a further run, with no atom moved and the spins started along c. All the others leave it out.", "The magnetic orders were compared without spin–orbit coupling, which is strong on Ir, and can change which is lowest."], "caution": "Some of these results are doubtful; see the notes after them.", "structure": {"cell": {"a": 4.983, "c": 10.082}, "sites": [["Na", "4e", 0, 0, 0.3338], ["Ir", "2a", 0, 0, 0], ["F", "4f", 0.2735, 0.2735, 0], ["F", "8j", 0.3155, 0.3155, 0.3549]], "relaxed_in": "r²SCAN", "starting_structure": "a calculated one from the Open Quantum Materials Database"}, "values": {"magnetic_order": "ferromagnetic", "kind_of_order_is_decided_in_this_method": false, "net_moment_μB_per_formula_unit": 1.0, "magnetisation_T": 0.093, "site_moments_μB": {"Ir": 0.51, "F1": 0.06}, "with_spin_orbit": {"sizes_of_spin_moments_μB": {"Ir": 0.13}, "net_spin_moment_μB_per_formula_unit": 0.26}, "without_it_on_the_same_k_points": {"sizes_of_spin_moments_μB": {"Ir": 0.52}, "net_spin_moment_μB_per_formula_unit": 1.0}, "list_of_orders": [{"order": "spins opposed in all of the Ir–Ir pairs at 4.98 Å and half at 6.15 Å", "energy_meV_per_magnetic_atom": -0.1}, {"order": "spins opposed in half of the Ir–Ir pairs at 4.98 Å and half at 6.15 Å", "energy_meV_per_magnetic_atom": -0.1}, {"order": "spins opposed in none of the Ir–Ir pairs at 4.98 Å and all at 6.15 Å", "energy_meV_per_magnetic_atom": 0.0}, {"order": "spins opposed in none of the Ir–Ir pairs at 4.98 Å and half at 6.15 Å", "energy_meV_per_magnetic_atom": 0.0}, {"order": "parallel spins", "energy_meV_per_magnetic_atom": 0}]}, "ground_state": {"method": "r²SCAN", "program": "The DFT code, and the DFT code for spin–orbit coupling, in r²SCAN's locally collinear form", "energy_above_hull_meV_per_atom": 0}, "notes_on_the_results": {"notes": ["By their coarse meshes of k-points, the list's energies can be several meV off.", "The lowest orders that were compared lie within 1 meV per magnetic atom of each other, so in this method the crystal would order only below about 10 K, if at all, unless other pairs of spins couple more strongly.", "The magnetic order is undecided, since the lowest states are too close to rank with confidence. One of them has opposed spins and no net moment, and the values are for another.", "This is the lowest state found from six collinear starts. The list's distances and energies, per Ir, are from rougher runs with fewer k-points, on the structure relaxed from parallel spins. The differences below zero are too small for those runs to tell, and the lowest had no final run. In the rougher runs, an opposed order at −0.1 meV per Ir has a gap in r²SCAN that is 0.10 eV wider than parallel spins'. The list leaves out the state without moments, which lies at +345.", "Without a U, the gap in r²SCAN of a compound with moments on an open d shell can be several times too narrow.", "The two runs' gaps are 0.92 eV with the coupling and 0.51 eV without it, and the gap that is given adds that change to the ground state's own.", "With spin–orbit coupling, Ir's spin density can point many ways within each atom, and r²SCAN has no unique form for that. The run with it takes the locally collinear form, which follows the spin's direction at each point. The gap and Ir's spin can depend strongly on that choice, and on the code. The projected form, which is the DFT code's default and takes only the spin along one axis, tends to give narrower gaps, and the multicollinear form wider ones. None is known to be the most accurate.", "The integral of the spin density's size, whatever its direction, is 1.08 μB per formula unit with the coupling and 1.09 without it."]}}